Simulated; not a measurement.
{"formula": "RbPbSbO4", "space_group": "P2_1/m", "property": "spin–orbit splittings at the band edges", "method": {"name": "r²SCAN with spin–orbit coupling", "program": "dft", "known_error": "In our tests on 11 semiconductors with no atom heavier than tellurium, r²SCAN's split-off energies were typically 5% under the measured ones (in Carrier and Wei, arXiv:cond-mat/0403409), while its gaps are usually too narrow, and its spin splittings have had only one test against measurement (Sakano et al., arXiv:1205.3005)."}, "notes": ["The bands, and so the gap, were made self-consistent with spin–orbit coupling, with no atom moved.", "The crystal has an inversion, which with time reversal keeps every level twofold, so no band's spins are split.", "Coordinates of k are in the reciprocal axes of the conventional cell.", "The remaining notes are on the crystal's structure and ground state.", "The gap in r²SCAN is typically 20 to 30% too narrow, by our tests."], "structure": {"cell": {"a": 6.775, "b": 6.201, "c": 8.087, "beta": 116.73}, "sites": [["Rb", "2e", 0.1808, 0.25, 0.4588], ["Pb", "2e", 0.3267, 0.25, 0.0448], ["Sb", "2e", 0.7806, 0.25, 0.7925], ["O", "2e", 0.9518, 0.25, 0.6665], ["O", "2e", 0.9903, 0.25, 0.0468], ["O", "4f", 0.411, 0.5101, 0.2603]], "relaxed_in": "r²SCAN", "starting_structure": "a guess, made by putting other elements into a known structure and scaling its cell"}, "values": {"r²SCAN_gap_without_the_coupling_eV": 3.39, "r²SCAN_gap_with_the_coupling_eV": 3.31, "valence_top_at": "near k = (0.21, 0.29, −0.54)", "conduction_bottom_at": "zone-boundary point k = (0, 0, 0.5)", "valence_spin_splitting_meV": 0, "valence_spin_splitting_coefficient_α_eV_Å": 0, "conduction_spin_splitting_meV": 0, "conduction_spin_splitting_coefficient_α_eV_Å": 0}, "ground_state": {"method": "r²SCAN", "program": "dft", "energy_above_hull_meV_per_atom": 140, "magnetic_order": "none"}, "notes_on_the_results": {"notes": ["Without the coupling, neither edge is a threefold level that lies clear of the other bands, so no split-off energy is given."]}, "run_times": {"this_property": ["r²SCAN+SOC single point with band energies (14 atoms, 30 k-points, with a search for the band edges over many further k-points): 18 s on 16 vCPUs (Intel Xeon)."]}}